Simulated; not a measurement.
{"material": "amorphous Zr₉₅La₅ oxynitride with 20% N", "nominal_atomic_percent": {"La": 1.79, "N": 12.85, "O": 51.38, "Zr": 33.98}, "how_its_cells_were_made": "The learned potential PET-MAD-S 1.6 cooled 6 melts of about 99 atoms (starting temperature 4000 to 4400 K) at 88 to 290 K/ps, with its pressure corrected to DFT's, to 45% of their starting temperature, and then to 300 K in a few ps. VASP, in r²SCAN+rVV10 without spin, then relaxed each glass's atoms and volume at 0 K. Springs kept the hot anions from pairing. So fast a quench leaves more disorder than a real glass has, and the composition may really crystallise or unmix.", "cell": "Number 5 of 6. One cell's values scatter about the glass's.", "atoms_in_the_cell": {"La": 2, "N": 12, "O": 51, "Zr": 33}, "structure": {"method": "A learned potential's quench, last relaxed in r²SCAN+rVV10 by our DFT code.", "cubic_cell_side_angstrom": 10.831, "positions_angstrom": {"La": [[3.48, 0.2, 9.5], [8.86, 8.14, 1.51]], "N": [[10.04, 9.7, 8.87], [4.05, 3.54, 8.98], [7.78, 6.88, 9.49], [7.51, 0.99, 6.02], [5.44, 9.2, 5.28], [1.84, 8.06, 1.07], [7.32, 9.49, 0.03], [4.62, 0.99, 5.59], [2.06, 10.68, 5.72], [7.99, 3.94, 5.77], [6.16, 3.95, 3.55], [8.87, 6.71, 6.88]], "O": [[10.08, 10.1, 5.6], [8.58, 2.02, 0.96], [1.47, 0.31, 0.64], [10.39, 7.65, 10.65], [10.03, 0.65, 3.26], [10.46, 1.94, 10.08], [1.72, 3.96, 6.98], [10.48, 1.49, 7.13], [1.46, 4.0, 10.1], [0.1, 8.55, 3.54], [7.94, 1.79, 8.92], [7.32, 4.27, 9.52], [1.83, 9.55, 8.93], [9.91, 3.8, 3.63], [2.98, 5.91, 0.08], [9.83, 10.22, 0.66], [5.66, 6.16, 7.38], [3.48, 1.88, 0.29], [2.01, 1.34, 7.99], [0.24, 6.34, 4.93], [0.33, 8.14, 6.89], [3.32, 3.65, 2.32], [3.04, 6.34, 7.1], [5.22, 6.86, 10.39], [7.17, 1.54, 3.45], [1.9, 2.15, 4.19], [5.49, 3.95, 0.44], [0.96, 2.63, 1.82], [7.42, 9.74, 2.74], [5.35, 6.52, 4.74], [0.91, 5.63, 2.15], [5.34, 0.92, 8.39], [2.31, 10.45, 2.94], [3.66, 6.53, 2.63], [8.4, 6.8, 3.84], [6.12, 3.44, 7.36], [4.64, 9.42, 0.02], [9.71, 3.84, 8.3], [4.22, 3.65, 5.5], [9.97, 5.06, 0.16], [4.89, 8.92, 2.62], [2.91, 8.17, 4.81], [2.33, 5.24, 4.43], [7.85, 4.38, 1.51], [4.85, 8.94, 7.88], [7.92, 8.97, 5.02], [6.76, 7.01, 1.82], [7.39, 9.75, 8.23], [4.63, 0.77, 2.66], [6.13, 1.32, 0.34], [0.5, 6.25, 8.69]], "Zr": [[7.53, 5.39, 7.6], [9.06, 3.51, 10.36], [1.12, 6.01, 6.76], [4.27, 4.91, 3.7], [1.0, 3.97, 3.37], [4.41, 7.68, 6.25], [3.83, 7.65, 0.96], [6.69, 2.73, 1.84], [0.77, 2.92, 8.53], [6.15, 2.61, 5.21], [8.21, 4.77, 3.88], [4.24, 4.6, 7.34], [8.69, 2.37, 7.07], [5.9, 2.63, 9.34], [9.66, 7.89, 5.36], [6.74, 5.73, 0.21], [6.27, 8.41, 9.43], [3.37, 3.94, 0.07], [9.71, 7.6, 8.61], [1.72, 7.11, 3.4], [0.78, 9.4, 10.66], [6.47, 8.0, 3.8], [5.93, 10.34, 1.38], [2.76, 1.8, 6.01], [0.91, 6.04, 0.04], [8.5, 10.74, 9.73], [3.94, 10.21, 4.27], [2.77, 1.49, 2.09], [0.73, 10.43, 4.16], [6.02, 10.53, 6.84], [10.44, 1.26, 1.26], [8.32, 0.05, 4.32], [0.58, 10.32, 7.36]]}}, "density": {"method": "The volume that VASP's r²SCAN+rVV10 gave after the learned potential's quench.", "known_error": "It was 4% from the measured density (root mean square) in 45 oxide glasses and dense films.", "g_per_cm3": 5.58}, "thermal_conductivity": {"method": "Calculated by the harmonic theory of Allen and Feldman, in r²SCAN+rVV10 without spin, by our plane-wave PAW DFT code. That relaxed the cell's atoms again at its volume, to 0.003 eV/Å, and found its force constants by perturbation theory, at 500 eV and Γ. They were interpolated to 4×4×4 wavevectors, with the long-ranged forces of the Born charges. A mode's diffusivity sums its couplings to the others by the heat flux, and we gave that sum's delta function a Gaussian's standard deviation of 1.1 meV, which is four spacings of the lower half of the modes. The modes have Bose–Einstein statistics, and the structure is frozen at every temperature. Anharmonicity, the long free paths of sound waves, any electrons' heat and a film's interfaces are left out.", "known_error": "It usually reads low, and it failed its check on films. For about 55 bulk oxide glasses at room temperature, it gave a median 0.8 of the measured value, and 0.65 to 1.1 for eight in ten. About a quarter of those were measured as diffusivities, which we multiplied by our own heat capacities. For 19 oxide and nitride films the median was 0.8 too, but that range was 0.5 to 1.6, and it predicted the changes between one laboratory's films no better than assuming none. In–Zn and In–Ga–Zn oxides read 0.45 to 0.75, and no oxide of Hf or Zr could be checked. Other temperatures are nearly unchecked, and the cold values can be much lower still, as Si₃N₄'s was at 100 K.", "cautions": ["Some of these results are doubtful; see the notes after them."], "at_300_k_w_per_m_k": 1.01, "along_x_y_and_z_at_300_k_w_per_m_k": [1.07, 1.02, 0.948], "by_temperature_w_per_m_k": {"100 K": 0.51, "150 K": 0.711, "200 K": 0.851, "250 K": 0.947, "300 K": 1.01, "400 K": 1.09, "500 K": 1.14, "600 K": 1.16}, "notes_on_the_results": {"cautions": ["In this cell, some interpolated modes away from Γ are imaginary, and are left out.", "In this cell, halving or doubling the Gaussian changes the value at 100 K by 10%."]}}, "dielectric_response": {"method": "Perturbation theory in r²SCAN+rVV10 by our DFT code, on a shifted 2×2×2 mesh, with the ions' part from the harmonic modes at Γ. One soft mode can dominate that part in a cell.", "known_error": "These weren't themselves checked against measurements. In 356 oxide cells both constants were a median 2% above those of a method in VASP, whose static constant erred by about 25% against measured oxides. That one was 1.6 to 1.8 times too high for five of nine films with much La or Zr, and only 0.4 to 0.6 of the four highest measured constants, those of Nb₂O₅, SrTa₂O₆, LaLuO₃ and a bismuth borate.", "electronic_dielectric_constant": 5.36, "static_dielectric_constant": 29.0, "mean_born_charges_e": {"La": 4.46, "N": -3.36, "O": -2.69, "Zr": 5.11}}, "notes_on_the_results": {"remarks": ["3 of the 6 melts showed Bragg peaks at first, and ended amorphous only when cooled again, faster."]}, "run_times": ["r²SCAN+rVV10 relaxation, perturbation theory with a field and Allen–Feldman sums in our DFT code (98 atoms): 719 s on 16 vCPUs (AMD EPYC)."]}